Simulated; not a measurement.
{"material": "Ag(111) on TaN-ended TaN(0001) (ε-TaN structure)", "family": "metal films on conducting carbides and nitrides", "design": {"metal": "Ag(111)", "substrate": "epsilon-TaN(0001):TaN"}, "interface": "Ag(111) on TaN-ended TaN(0001) (ε-TaN structure)", "metal_structure": "fcc", "model": "A clean film on a clean face, at 0 K. It is strained to a common cell with at least six of its atoms to a layer, and never to a smaller one or a multiple of that, even where the two lattices match, so it usually meets the face at many different sites. The work of adhesion is the work to part them, or twice the metal's surface energy if that is less. The contact angle follows from it by the Young–Dupré equation.", "method": "r²SCAN+rVV10 with PAW at 450 eV, in the DFT code. The learned potential PET-MAD searched for the face's reconstruction and the film's placing, and DFT relaxed the lowest that it found, with the ceramic's lower half held and the film's outer layers rigid. There is no dipole correction. Each material's crystal and surface energy, and an insulator's band edges, were calculated once beforehand, and aren't among this design's timed runs.", "check_against_measurements": {"summary": "The work of adhesion was compared with published wetting, mostly read at second hand (Samsonov 1980, Xiao 1996, Nicholas 1998, Frage 2002, and others). Nearly all is of liquid drops, whose works were divided by 0.78, the median ratio of the liquids' measured tensions to the calculated surface energies. Only six pairs on these crystals were scored, too few for a verdict. Changes between Ag, Cu, Co and Ni on TiN were 0.89 J/m² off, against 1.68 for predicting none. The one change of substrate was 2.7 J/m² off, against a single doubtful angle for Co on ZrN, so the least change is supported only for a change of metal. On TiN and TiC, Ag, Cu, Co and Sn came out 0.5 to 1.2 J/m² too high. Pairs that reacted in the laboratory or were disputed were left out, though some are allowed here, such as Co on TiC. The angle was not scored, and the height is unchecked. Those six are all on the rock salt structure. Two that were found later, Cu on Mo₂C and Ag on Ti₂SnC, were missed by 0.1 and 0.2 J/m². The second was calculated to wet fully, so its value is just twice silver's surface energy. The other structures are unchecked, as are films of Sb, Bi and compounds.", "properties": {"work of adhesion": {"bar": "missed, with an error in a change of 1.30 J/m² where at most 0.45 was allowed, on 4 independent changes where 8 were needed", "least_change_taken_as_resolved": "1.5 J/m²"}}}, "warnings": ["This face's ending names its highest atoms, or an ionic crystal's highest cation, which needn't make up its whole outer plane."], "work_of_adhesion_J_per_m2": 1.51, "work_to_part_J_per_m2": 1.51, "work_to_part_before_sides_relax_J_per_m2": 1.68, "work_to_part_by_PET_MAD_J_per_m2": 0.98, "given_back_as_sides_relax_J_per_m2": {"film": 0.09, "ceramic": 0.09}, "contact_angle_degrees": 77, "metal_surface_energy_J_per_m2": 1.24, "ceramic_surface_energy_mean_of_both_faces_J_per_m2": 3.96, "first_layer_above_highest_ceramic_atom_angstrom": 2.38, "first_layer_to_nearest_ceramic_atom": {"Ag–Ta": {"least_angstrom": 2.76, "mean_angstrom": 3.07, "film_atoms": 13, "film_atoms_near_the_least": 7, "near_means_within_angstrom": 0.35}, "Ag–N": {"least_angstrom": 2.39, "mean_angstrom": 2.58, "film_atoms": 13, "film_atoms_near_the_least": 10, "near_means_within_angstrom": 0.35}}, "in_the_top_angstrom_of_a_cell_of_the_bare_face": "1 Ta and 3 N", "area_angstrom2": 93.3, "film_principal_strains": [-0.0012, -0.0012], "angle_as_laid_between_film_shortest_in_plane_bond_and_face_shortest_repeat_degrees": 13.9, "k_mesh": [3, 3, 1], "crystals": ["TaN is indexed in P-62m, with a = 5.189 Å, c = 2.904 Å, as DFT relaxed it. It started from the Crystallography Open Database's entry 2106407, which PET-MAD relaxed first."], "structure_relaxed_by_PET_MAD": {"cell_angstrom": [[10.378, 0.0, 0.0], [5.189, 8.988, 0.0], [0.0, 0.0, 27.85]], "elements": ["Ta", "Ta", "Ta", "Ta", "N", "N", "N", "N", "N", "N", "N", "N", "N", "N", "N", "N", "Ta", "Ta", "Ta", "Ta", "Ta", "Ta", "Ta", "Ta", "Ta", "Ta", "Ta", "Ta", "N", "N", "N", "N", "N", "N", "N", "N", "N", "N", "N", "N", "Ta", "Ta", "Ta", "Ta", "Ta", "Ta", "Ta", "Ta", "Ta", "Ta", "Ta", "Ta", "N", "N", "N", "N", "N", "N", "N", "N", "N", "N", "N", "N", "Ta", "Ta", "Ta", "Ta", "Ta", "Ta", "Ta", "Ta", "Ag", "Ag", "Ag", "Ag", "Ag", "Ag", "Ag", "Ag", "Ag", "Ag", "Ag", "Ag", "Ag", "Ag", "Ag", "Ag", "Ag", "Ag", "Ag", "Ag", "Ag", "Ag", "Ag", "Ag", "Ag", "Ag", "Ag", "Ag", "Ag", "Ag", "Ag", "Ag", "Ag", "Ag", "Ag", "Ag", "Ag", "Ag", "Ag", "Ag", "Ag", "Ag", "Ag", "Ag", "Ag", "Ag", "Ag", "Ag", "Ag", "Ag", "Ag", "Ag"], "positions_angstrom": [[10.376, -0.005, 12.757], [12.948, 4.521, 12.796], [5.163, -0.033, 12.785], [7.821, 4.491, 12.79], [1.927, -0.025, 12.602], [4.479, 4.484, 12.559], [7.091, 0.032, 12.604], [9.762, 4.482, 12.619], [6.8, 6.12, 12.593], [4.245, 1.646, 12.571], [11.985, 6.205, 12.619], [9.425, 1.674, 12.609], [14.576, 7.321, 12.616], [12.039, 2.817, 12.607], [9.383, 7.278, 12.605], [6.828, 2.862, 12.56], [5.168, 5.993, 11.34], [2.599, 1.478, 11.34], [10.377, 5.988, 11.336], [7.792, 1.508, 11.342], [7.771, 7.473, 11.342], [5.185, 2.995, 11.329], [12.96, 7.504, 11.342], [10.393, 2.99, 11.342], [-0.0, -0.0, 9.755], [2.59, 4.498, 9.755], [5.186, -0.004, 9.753], [7.789, 4.494, 9.753], [2.02, -0.004, 9.817], [4.607, 4.495, 9.815], [7.204, 0.009, 9.821], [9.81, 4.492, 9.819], [6.767, 6.234, 9.819], [4.183, 1.743, 9.815], [11.962, 6.248, 9.818], [9.372, 1.749, 9.816], [4.173, 7.243, 9.819], [1.592, 2.744, 9.822], [9.361, 7.234, 9.817], [6.774, 2.752, 9.815], [5.189, 5.992, 8.369], [2.594, 1.498, 8.369], [10.378, 5.992, 8.369], [7.784, 1.498, 8.369], [7.784, 7.49, 8.369], [5.189, 2.996, 8.369], [12.972, 7.49, 8.369], [10.378, 2.996, 8.369], [10.378, 0.001, 6.877], [12.972, 4.494, 6.877], [5.189, 0.001, 6.877], [7.783, 4.494, 6.877], [2.028, 0.001, 6.921], [4.623, 4.495, 6.921], [7.217, 0.001, 6.921], [9.812, 4.495, 6.921], [6.769, 6.251, 6.923], [4.174, 1.757, 6.923], [11.958, 6.251, 6.923], [9.364, 1.757, 6.923], [14.552, 7.231, 6.92], [11.958, 2.737, 6.92], [9.363, 7.231, 6.92], [6.768, 2.737, 6.92], [5.19, 5.993, 5.5], [2.595, 1.499, 5.5], [10.378, 5.993, 5.5], [7.784, 1.499, 5.5], [7.781, 7.49, 5.5], [5.187, 2.997, 5.5], [12.97, 7.49, 5.5], [10.376, 2.997, 5.5], [23.386, 12.549, 15.418], [20.624, 11.841, 15.027], [17.795, 11.211, 15.116], [25.368, 10.484, 15.228], [22.638, 9.722, 15.162], [24.254, 15.386, 15.196], [21.487, 14.632, 15.154], [18.664, 13.901, 15.456], [26.136, 13.236, 15.101], [19.881, 9.096, 15.434], [22.284, 17.452, 15.242], [29.874, 16.642, 15.172], [27.093, 15.932, 15.112], [25.043, 12.074, 17.627], [22.207, 11.333, 17.601], [19.415, 10.758, 17.594], [16.655, 10.017, 17.585], [24.239, 9.315, 17.575], [25.849, 14.845, 17.551], [23.054, 14.189, 17.643], [20.313, 13.452, 17.614], [27.784, 12.762, 17.629], [26.662, 17.577, 17.639], [23.824, 16.922, 17.653], [21.042, 16.226, 17.574], [28.642, 15.565, 17.634], [26.634, 11.615, 19.997], [23.84, 10.923, 19.997], [21.046, 10.232, 19.997], [18.252, 9.541, 19.997], [15.458, 8.849, 19.997], [27.433, 14.38, 19.997], [24.639, 13.689, 19.997], [21.844, 12.997, 19.997], [19.05, 12.306, 19.997], [28.231, 17.146, 19.997], [25.437, 16.454, 19.997], [22.643, 15.763, 19.997], [19.849, 15.072, 19.997], [23.441, 12.536, 22.35], [20.647, 11.845, 22.35], [17.853, 11.154, 22.35], [25.437, 10.462, 22.35], [22.643, 9.771, 22.35], [24.239, 15.302, 22.35], [21.445, 14.61, 22.35], [18.651, 13.919, 22.35], [26.235, 13.228, 22.35], [19.849, 9.08, 22.35], [22.244, 17.376, 22.35], [29.828, 16.685, 22.35], [27.034, 15.993, 22.35]]}, "structure_relaxed_by_DFT": {"cell_angstrom": [[10.378, 0.0, 0.0], [5.189, 8.988, 0.0], [0.0, 0.0, 27.85]], "elements": ["Ta", "Ta", "Ta", "Ta", "N", "N", "N", "N", "N", "N", "N", "N", "N", "N", "N", "N", "Ta", "Ta", "Ta", "Ta", "Ta", "Ta", "Ta", "Ta", "Ta", "Ta", "Ta", "Ta", "N", "N", "N", "N", "N", "N", "N", "N", "N", "N", "N", "N", "Ta", "Ta", "Ta", "Ta", "Ta", "Ta", "Ta", "Ta", "Ta", "Ta", "Ta", "Ta", "N", "N", "N", "N", "N", "N", "N", "N", "N", "N", "N", "N", "Ta", "Ta", "Ta", "Ta", "Ta", "Ta", "Ta", "Ta", "Ag", "Ag", "Ag", "Ag", "Ag", "Ag", "Ag", "Ag", "Ag", "Ag", "Ag", "Ag", "Ag", "Ag", "Ag", "Ag", "Ag", "Ag", "Ag", "Ag", "Ag", "Ag", "Ag", "Ag", "Ag", "Ag", "Ag", "Ag", "Ag", "Ag", "Ag", "Ag", "Ag", "Ag", "Ag", "Ag", "Ag", "Ag", "Ag", "Ag", "Ag", "Ag", "Ag", "Ag", "Ag", "Ag", "Ag", "Ag", "Ag", "Ag", "Ag", "Ag"], "positions_angstrom": [[10.373, -0.005, 12.569], [12.944, 4.51, 12.58], [5.181, -0.034, 12.579], [7.814, 4.505, 12.578], [1.943, -0.026, 12.599], [4.51, 4.485, 12.576], [7.136, 0.031, 12.6], [9.781, 4.484, 12.6], [6.78, 6.162, 12.595], [4.234, 1.666, 12.582], [11.976, 6.224, 12.601], [9.419, 1.693, 12.6], [14.568, 7.304, 12.597], [12.022, 2.783, 12.599], [9.372, 7.26, 12.601], [6.822, 2.836, 12.582], [5.168, 5.987, 11.349], [2.604, 1.478, 11.352], [10.376, 5.991, 11.341], [7.79, 1.514, 11.352], [7.771, 7.474, 11.348], [5.19, 2.995, 11.347], [12.961, 7.505, 11.347], [10.394, 2.989, 11.347], [-0.001, -0.001, 9.748], [2.589, 4.495, 9.756], [5.188, -0.005, 9.756], [7.788, 4.495, 9.755], [2.028, -0.004, 9.806], [4.617, 4.491, 9.805], [7.217, 0.008, 9.809], [9.82, 4.49, 9.804], [6.762, 6.246, 9.808], [4.178, 1.753, 9.807], [11.955, 6.258, 9.804], [9.366, 1.758, 9.806], [4.17, 7.231, 9.806], [1.587, 2.731, 9.81], [9.356, 7.224, 9.804], [6.77, 2.742, 9.806], [5.189, 5.992, 8.369], [2.594, 1.498, 8.369], [10.378, 5.992, 8.369], [7.784, 1.498, 8.369], [7.784, 7.49, 8.369], [5.189, 2.996, 8.369], [12.972, 7.49, 8.369], [10.378, 2.996, 8.369], [10.378, 0.001, 6.877], [12.972, 4.494, 6.877], [5.189, 0.001, 6.877], [7.783, 4.494, 6.877], [2.028, 0.001, 6.921], [4.623, 4.495, 6.921], [7.217, 0.001, 6.921], [9.812, 4.495, 6.921], [6.769, 6.251, 6.923], [4.174, 1.757, 6.923], [11.958, 6.251, 6.923], [9.364, 1.757, 6.923], [14.552, 7.231, 6.92], [11.958, 2.737, 6.92], [9.363, 7.231, 6.92], [6.768, 2.737, 6.92], [5.19, 5.993, 5.5], [2.595, 1.499, 5.5], [10.378, 5.993, 5.5], [7.784, 1.499, 5.5], [7.781, 7.49, 5.5], [5.187, 2.997, 5.5], [12.97, 7.49, 5.5], [10.376, 2.997, 5.5], [23.37, 12.5, 15.184], [20.642, 11.854, 14.809], [17.784, 11.29, 14.89], [25.362, 10.51, 14.981], [22.647, 9.677, 14.916], [24.31, 15.455, 14.915], [21.574, 14.673, 14.892], [18.754, 13.934, 15.23], [26.103, 13.262, 14.892], [19.869, 9.165, 15.214], [22.329, 17.512, 14.982], [29.922, 16.646, 14.948], [27.141, 15.91, 14.897], [25.048, 12.089, 17.364], [22.209, 11.321, 17.344], [19.412, 10.8, 17.342], [16.664, 10.042, 17.304], [24.257, 9.326, 17.3], [25.856, 14.868, 17.291], [23.087, 14.214, 17.342], [20.366, 13.475, 17.353], [27.786, 12.795, 17.348], [26.678, 17.58, 17.357], [23.836, 16.944, 17.381], [21.072, 16.247, 17.295], [28.665, 15.58, 17.374], [26.646, 11.634, 19.701], [23.852, 10.942, 19.701], [21.058, 10.251, 19.701], [18.264, 9.56, 19.701], [15.47, 8.868, 19.701], [27.444, 14.399, 19.701], [24.65, 13.708, 19.701], [21.856, 13.016, 19.701], [19.062, 12.325, 19.701], [28.243, 17.165, 19.701], [25.449, 16.473, 19.701], [22.654, 15.782, 19.701], [19.86, 15.09, 19.701], [23.453, 12.556, 22.054], [20.659, 11.864, 22.054], [17.865, 11.173, 22.054], [25.449, 10.481, 22.054], [22.654, 9.79, 22.054], [24.251, 15.321, 22.054], [21.457, 14.63, 22.054], [18.663, 13.938, 22.054], [26.247, 13.247, 22.054], [19.86, 9.099, 22.054], [22.255, 17.395, 22.054], [29.839, 16.704, 22.054], [27.045, 16.012, 22.054]]}, "run_times": ["search of a film's placings with PET-MAD (124 atoms): 80 s on 16 vCPUs (AMD EPYC).", "r²SCAN+rVV10 relaxation of a slab, 5 runs (52 to 124 atoms): 53 to 748 s each on 16 vCPUs (AMD EPYC)."]}